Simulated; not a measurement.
{"formula": "CsTiBr3", "space_group": "C2/m", "property": "surface energy and band edges", "of": {"face": "(2 0 -1)", "terminations": ["Ti, with 2 Br at 0.42 Å beneath it as cut", "2 Br, with CsBr at 1.53 Å beneath it as cut"]}, "method": {"name": "r²SCAN+U+rVV10 (U = 1.4 eV on Ti) on a slab", "program": "dft"}, "notes": ["The cut breaks 14.4 Cs–Br (3.80 to 3.96 Å) and 4.3 Ti–Br (2.71 Å) bonds per nm², for the two new faces together.", "The slab's two sides differ, so its energy and stress are their means, and any pair of numbers is in the order of the terminations.", "With a U, the d or f electrons at a face may have several states, and no other was sought.", "The slab is bare and stoichiometric. A learned potential (PET-OMat) chose its cut.", "The remaining notes are on the crystal's structure and ground state.", "The crystal's structure is within 0.1 Å of space group P6_3/mmc.", "In our tests on five chlorides and bromides, the gap in r²SCAN with a U was up to 1.5 eV too narrow.", "r²SCAN+U+rVV10 can choose the wrong magnetic order, or give one to a crystal that really has none.", "With a U, an order of the d orbitals can distort a crystal far more than it really does."], "caution": "Some of these results are doubtful; see the notes after them.", "structure": {"cell": {"a": 13.143, "b": 7.563, "c": 6.491, "beta": 90.43}, "sites": [["Cs", "4i", 0.3331, 0, 0.2499], ["Ti", "2a", 0, 0, 0], ["Ti", "2c", 0, 0, 0.5], ["Br", "4i", 0.165, 0, 0.7528], ["Br", "8j", 0.0818, 0.2482, 0.2539]], "relaxed_in": "r²SCAN+U+rVV10 (U = 1.4 eV on Ti)", "starting_structure": "a measured one from the Crystallography Open Database", "slab": {"atoms": 100, "thickness_A": 23.2, "surface_cell": {"a": 9.95, "b": 14.61, "gamma": 106.7}}}, "values": {"mean_surface_energy_J_per_m2": null, "ionisation_energy_eV": null, "electron_affinity_eV": null}, "ground_state": {"method": "r²SCAN+U+rVV10", "program": "dft", "energy_above_hull_meV_per_atom": 0, "magnetic_order": "antiferromagnetic", "kind_of_order_is_decided_in_this_method": false}, "notes_on_the_results": {"notes": ["Those differ slightly, which adds to the error of any difference between the runs, and can by itself fail a check.", "As cut, the slab has an electric field inside, from a polar cut or from charge that passes between its sides, and it wasn't relaxed. Another termination of this face needn't have one. Such a field tilts a slab's levels, and makes its energy depend on its thickness. So its figures are unreliable, and none is given as a value.", "The remaining notes are on the crystal's structure and ground state.", "The crystal's relaxation began in space group P6_3/mmc with 10 atoms in the primitive cell, and didn't keep that symmetry.", "The magnetic order is undecided, since the lowest states are too close to rank with confidence.", "The gap depends on the order: in r²SCAN+U+rVV10 and on the same k-points, another state, with a net moment of 2.0 μB per formula unit, has a gap that is 0.12 eV narrower."], "on_the_method": {"known_error": "None applies, since it gives no value."}}, "run_times": {"this_property": ["The learned potential PET-OMat, first guess at the structure, which DFT may not use (20 atoms): 10 s on 4 vCPUs (AMD EPYC).", "The learned potential PET-OMat, screening and relaxations of candidate slabs, 4 runs (at most 96 atoms): from 56 s (1 face) to 3.9 min (12 faces) on 16 vCPUs, summing to 7.2 min.", "r²SCAN+U+rVV10 relaxation in a fixed cell, with its SCF unconverged (60 atoms, 3 k-points, spin-polarised, cell with vacuum, 2 steps): 83 min on 16 vCPUs (AMD EPYC).", "r²SCAN+U+rVV10 relaxation in a fixed cell (60 atoms, 3 k-points, spin-polarised, cell with vacuum, 7 steps): 2.1 h on 32 vCPUs (AMD EPYC).", "r²SCAN+U+rVV10 single point, 14 runs (spin-polarised): from 12 s (20 atoms, 28 k-points) to 12 min (100 atoms, 6 k-points, cell with vacuum) on 16 vCPUs (AMD EPYC), summing to 36 min.", "r²SCAN+U+rVV10 single point (60 atoms, 10 k-points, spin-polarised, cell with vacuum): 7.3 min on 32 vCPUs (AMD EPYC).", "r²SCAN+U+rVV10 relaxation in a fixed cell, 8 runs (spin-polarised): from 50 s (20 atoms, 28 k-points, 4 steps) to 20 min (60 atoms, 4 k-points, cell with vacuum, 13 steps) on 16 vCPUs (AMD EPYC), summing to 61 min.", "r²SCAN+U+rVV10 relaxation in a fixed cell (100 atoms, 3 k-points, spin-polarised, cell with vacuum, 5 steps): 4.0 min on 32 vCPUs (AMD EPYC).", "r²SCAN+U+rVV10 single point with band energies, 3 runs (spin-polarised): from 12 s (20 atoms, 16 k-points, bands at 1 k-point) to 12 min (100 atoms, 6 k-points, bands at 14 k-points, cell with vacuum) on 16 vCPUs (AMD EPYC), summing to 23 min.", "HSE06 single point with band energies, 2 runs (20 atoms, 16 k-points, bands at 6 k-points, spin-polarised): 64 to 75 s each on 32 vCPUs (AMD EPYC).", "PBEsol+U single point, 2 runs (20 atoms, 4 k-points, spin-polarised): 12 to 22 s each on 4 vCPUs (AMD EPYC).", "PBEsol+U search for the lowest filling of the orbitals (20 atoms, 4 k-points, spin-polarised, light settings): 56 s on 4 vCPUs (AMD EPYC).", "HSE06 single point, with its SCF unconverged, 4 runs (60 atoms, 2 k-points, spin-polarised, cell with vacuum): 11 to 19 min each on 32 vCPUs (AMD EPYC), summing to 60 min.", "r²SCAN+U+rVV10 single point, with its SCF unconverged (100 atoms, 6 k-points, spin-polarised, cell with vacuum): 47 min on 32 vCPUs (AMD EPYC).", "r²SCAN+U+rVV10 single point (100 atoms, 6 k-points, spin-polarised, cell with vacuum): 3.9 h on 32 vCPUs (Intel Xeon).", "Together these used 313 vCPU-hours.", "These runs were for 6 cuts of its faces together."]}}